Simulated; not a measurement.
{"formula": "Na2SrCeTe4", "space_group": "P2/m", "property": "refractive index and optical absorption", "method": {"name": "r²SCAN with spin–orbit coupling, by independent particles, with the shift that would give HSE06's gap without the coupling, and without excitons, local fields or phonons", "program": "dft", "known_error": "In our tests it missed 15 measured gaps of compounds of Tl, Pb or Bi by 0.4 eV on average, mostly too low, and eight refractive indices were 4% too high."}, "notes": ["Each transition is smeared by 0.1 eV, which limits how well an onset is placed.", "The remaining notes are on the crystal's structure and ground state.", "r²SCAN leaves the 4f electron of trivalent Ce at the Fermi level, which can make an insulator a metal. A partly filled 4f shell has several states in r²SCAN, and a calculation can end in one that is up to 0.1 eV per atom above the lowest.", "Without spin–orbit coupling, a narrow gap in r²SCAN+rVV10 of a compound of Sb, Te, Hg or Tl can be too wide as well as too narrow.", "With spin–orbit coupling a gap in r²SCAN+rVV10 is usually too narrow, so it needn't be nearer the real one than the gap without."], "caution": "Some of these results are doubtful; see the notes after them.", "values": {"refractive_index_at_long_wavelengths": 2.69, "electronic_permittivity": 7.22, "refractive_index_at_589_nm": 2.99, "refractive_index_at_589_nm_by_polarisation": {"nearly perpendicular to the ab plane": 2.8, "along b": 3.03, "at 7° from a": 3.12}, "birefringence_at_long_wavelengths": 0.246, "birefringence_at_589_nm": 0.324, "abbe_number": null, "onset_of_direct_absorption_at_1_per_μm_eV": 1.38, "onset_above_band_gap_eV": 0.44, "onset_of_direct_absorption_at_10_per_μm_eV": 1.79, "direct_absorption_at_589_nm_per_μm": 23, "efficiency_of_an_ideal_solar_cell_0.5_μm_thick_by_direct_absorption_percent": 20.3}, "structure": {"cell": {"a": 7.798, "b": 4.583, "c": 7.937, "beta": 109.47}, "sites": [["Na", "1a", 0, 0, 0], ["Na", "1f", 0, 0.5, 0.5], ["Sr", "1e", 0.5, 0.5, 0], ["Ce", "1g", 0.5, 0, 0.5], ["Te", "2m", 0.2557, 0, 0.7324], ["Te", "2n", 0.2608, 0.5, 0.2689]], "relaxed_in": "r²SCAN+rVV10", "starting_structure": "a calculated one from the Alexandria database"}, "ground_state": {"method": "r²SCAN+rVV10", "program": "dft", "energy_above_hull_meV_per_atom": 49, "magnetic_order": "none"}, "notes_on_the_results": {"notes": ["Every transition is moved up by 0.79 eV, which without the coupling would make the least direct gap 1.38 eV, as in HSE06. The coupling narrows r²SCAN's least direct gap by 0.13 eV, to 0.46 eV, which the shift makes 1.25 eV. It narrows r²SCAN's band gap by 0.19 eV, and the same change turns the 1.13 eV in HSE06 into 0.94 eV.", "Some polarisation reaches 1 per μm at 1.32 eV, and at 1.44 eV all of them do, a spread of 0.12 eV. The first polarisation lies at 12° from c and the last at 33° from a, 88° apart.", "Up to 8 eV, the mean ε₂, smoothed by 0.1 eV, has peaks of 6.3 at 2.2 eV, 6.0 at 4.2 eV and 7.9 at 6.7 eV.", "Light of 589 nm lies above the direct gap, so the index there is the real part of a complex one, which we haven't tested and which can change fast with the wavelength. The mean index doesn't rise from 656 nm to 486, where it is 3.28 and 2.36, so it has no Abbe number.", "Sunlight (AM1.5G) offers 51.4 mA/cm² above the band gap of 0.94 eV, of which a film 500 nm thick on a mirror, with no reflection at its front, absorbs 34.4 by direct transitions. With only the radiative loss of a perfect absorber with that gap, a film's efficiency would be 20.3%. With so indirect a gap a real film also absorbs with a phonon's help, as silicon does, and could be far more efficient. That is as uncertain as the absorption near the edge.", "Without the coupling, by the same functional and shift, absorption would reach 1 per μm at 1.49 eV, which is 0.36 eV above its band gap of 1.13 eV; the spread between polarisations would be 0.11 eV; at 589 nm the absorption would be 27 per μm and the index 3.09; a film's efficiency would be 23.2%.", "The shift exceeds the unshifted direct gap with the coupling, so the strength of the absorption near the edge is uncertain. r²SCAN misplaces the f levels of Ce, so the transitions from or to them are unreliable.", "HSE06's own gap with the coupling is 0.80 eV, where this spectrum takes 0.94.", "The remaining notes are on the crystal's structure and ground state.", "Its Ce comes out tetravalent, with no moment, which is doubtful in a compound without N, O, F or Cl: in our tests Ce was trivalent in all 30 such compounds that had a gap and a measured structure, though most of their formulas ask for that. So the real crystal, if it exists, may have moments on Ce, and then a narrower gap or none, whatever the method's usual error."]}, "run_times": {"this_property": ["r²SCAN single point, 2 runs (8 atoms): 10 s (32 k-points) and 21 s (128 k-points) on 4 vCPUs (Intel Xeon).", "r²SCAN single point with band energies (8 atoms, 96 k-points, bands at 163 k-points): 12 s on 16 vCPUs (Intel Xeon).", "r²SCAN single point with band energies (8 atoms, 96 k-points, bands at 27 k-points): 23 s on 4 vCPUs (Intel Xeon).", "HSE06 single point with band energies (8 atoms, 54 k-points, bands at 10 k-points): 2.9 min on 16 vCPUs (Intel Xeon).", "r²SCAN+SOC single point with band energies (8 atoms, 54 k-points, with a search for the band edges over many further k-points): 23 s on 16 vCPUs (Intel Xeon).", "r²SCAN+SOC single point with independent-particle optics (8 atoms, 150 k-points, 1,200-point k-mesh for the optics, 128 empty bands): 49 min on 16 vCPUs (Intel Xeon).", "r²SCAN single point with independent-particle optics (8 atoms, 150 k-points, 1,200-point k-mesh for the optics, 116 bands): 41 s on 16 vCPUs (Intel Xeon).", "r²SCAN single point with independent-particle optics (8 atoms, 120 k-points, 60-point k-mesh for the optics, 116 bands, k·p interpolation between the k-points): 92 s on 4 vCPUs (Intel Xeon).", "Together these used 14 vCPU-hours."]}}